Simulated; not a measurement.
{"material": "Au₂Pb on AlN(000-1)", "family": "contacts to nitride semiconductors", "design": {"semiconductor": "AlN", "face": "(000-1)", "contact": "Au2Pb"}, "name": "Au₂Pb on AlN(000-1)", "semiconductor": "AlN", "semiconductor_face": "(000-1)", "contact": "Au2Pb", "contact_structure": "relaxed from COD 1510457", "contact_space_group": "Fd-3m", "spin": "none, so any magnetic order is left out", "terminating_element": null, "segregated_element": null, "method": "Periodic cells of alternating semiconductor and contact, each with two interfaces and its own orientation of the contact, which takes the strain. The learned potential PET-MAD chose each cell's endings and arrangement. Our DFT code then relaxed all but the semiconductor's middle in r²SCAN (PAW, 480 eV). A barrier joins r²SCAN's Fermi level to the bulk's HSE06 band edges through the electrostatic potential in that middle, with spin–orbit coupling in the valence edge. It is the named face's, and the interface energy is the mean of that face's and the opposite one's. The interface energy is against the bulk semiconductor and the strained contact, whose strain energy is the learned potential's, at the chemical potentials given, which are in the middle of any range that is left free, and against the pure element for any added atoms. That with no reservoir has each cell at the potentials that favour it least, of those that the two crystals allow. A relaxation has settled once its forces are under 0.12 eV/Å and the next step promises under 0.03 eV, or once they are under 0.35 eV/Å and two steps have gained under 0.03 eV.", "check_against_measurements": {"summary": "This method failed its comparison with measurements on such contacts. Against published electron barriers of 13 contacts on GaN and AlN, it was 1.16 eV off (root mean square), though studies of n-type and p-type layers differ by more than that among themselves. Within one study, the difference between two contacts was 1.00 eV off, which is worse than the 0.42 eV of predicting none. AlGaN₂, BN, most compounds and interface energies are unchecked. That comparison came before the search was made to favour stoichiometric faces, and a rerun of most of its cases was still worse than predicting none. The calculated gaps of GaN and AlN are 3.15 and 5.61 eV, against a measured 3.43 (Liu et al., MRS Proceedings) and 6.02 (Physical Review B 82, 075208, 2010). So these values are this method's, and aren't known to be a real contact's.", "properties": {}}, "notes": ["with one cell, the barrier is that of the arrangement found, and another search could give a different one", "on this polar face the barrier is rough, as the potential's slope in the semiconductor's middle is followed in a straight line to the face", "every interface is clean and at 0 K; the search lets the outer 3 to 4 Å of each crystal mix, which for a reactive metal can take up most or all of the contact, as that may be only 11 Å thick", "the search is short and can miss the lowest arrangement, and the barriers have no image lowering or band bending", "the k-mesh is shifted to leave out the zone's centre, so states at a band's very edge aren't sampled; a negative barrier means that the Fermi level lies in the band, and its size is rough", "VASP supplied the band edges' small steps from the k-mesh to the true extrema, and the spin–orbit shift", "in choosing the cells, any more or less N than a stoichiometric face has was priced at whichever end of the semiconductor's range of chemical potentials favours it least", "the search could add or remove outer atoms, so the element that meets the contact needn't be the one that usually ends this face"], "electron_barrier_eV": 3.54, "hole_barrier_eV": 2.07, "hse06_band_gap_eV": 5.61, "interface_energy_J_per_m2": 1.44, "interface_energy_with_no_reservoir_J_per_m2": 1.45, "values_are": "means over the cells", "cells_without_a_result": 0, "barrier_standard_error_eV": 0.27, "barrier_standard_error_is": "from the 0.27 eV by which such a contact's cells usually scatter", "chemical_potentials_against_the_elements_eV": {"Al": -1.63, "N": -1.63, "Au": -0.04, "Pb": -0.09}, "cells": [{"contact_face": "(111)", "contact_strains_percent": [-5.4, -5.4], "area_angstrom2": 25.1, "formula": "Al27Au11N27Pb6", "electron_barrier_eV": 3.54, "hole_barrier_eV": 2.07, "interface_energy_J_per_m2": 1.44, "rough_electron_barrier_at_the_opposite_face_eV": 2.07, "k_mesh": [6, 6, 1], "largest_force_eV_per_angstrom": 0.117, "relaxation_settled": true, "thickest_mixed_layer_angstrom": 0.0, "contact_atoms": 17, "contact_atoms_over_3.6_angstrom_from_the_semiconductors": 11, "structure_from_the_learned_potential": {"lattice_angstrom": [[4.659, 2.69, 0.0], [-4.659, 2.69, 0.0], [-2.077, 0.683, 37.632]], "species": ["Pb", "Au", "Pb", "Au", "Au", "Au", "Al", "Al", "Al", "N", "N", "N", "Al", "Al", "Al", "N", "N", "N", "Al", "Al", "Al", "N", "N", "N", "Al", "Al", "Al", "N", "N", "N", "Al", "Al", "Al", "N", "N", "N", "Al", "Al", "Al", "N", "N", "N", "Al", "Al", "Al", "N", "N", "N", "Al", "Al", "Al", "N", "N", "N", "Al", "Al", "Al", "N", "N", "N", "Au", "Pb", "Pb", "Au", "Au", "Pb", "Au", "Pb", "Au", "Au", "Au"], "cartesian_positions_angstrom": [[1.622, 0.873, -16.009], [0.077, 3.449, -15.315], [3.176, 3.594, -14.489], [0.899, 4.969, -12.648], [0.864, 2.28, -12.69], [-1.441, 3.651, -12.661], [1.535, 2.67, -10.255], [-1.559, 2.72, -10.258], [-4.631, 2.677, -10.244], [-1.549, 0.898, -9.748], [0.001, 3.583, -9.641], [-3.105, 3.585, -9.626], [3.107, 3.587, -7.764], [0.0, 3.585, -7.722], [1.554, 0.897, -7.716], [-1.552, 2.679, -7.181], [4.651, 2.693, -7.182], [1.562, 2.696, -7.182], [-1.552, 2.685, -5.26], [-0.003, 0.001, -5.26], [1.558, 2.692, -5.26], [1.553, 0.896, -4.695], [-1.552, 0.896, -4.686], [0.0, 3.585, -4.694], [1.553, 0.897, -2.781], [-1.553, 0.897, -2.781], [0.0, 3.586, -2.781], [-1.553, 2.69, -2.193], [0.0, 0.0, -2.193], [1.553, 2.69, -2.193], [-1.553, 2.69, -0.294], [0.0, 0.0, -0.294], [1.553, 2.69, -0.294], [1.553, 0.897, 0.294], [-1.553, 0.897, 0.294], [0.0, 3.586, 0.294], [1.553, 0.897, 2.193], [-1.553, 0.897, 2.193], [0.0, 3.586, 2.193], [-1.553, 2.69, 2.781], [0.0, 0.0, 2.781], [1.553, 2.69, 2.781], [-1.552, 2.691, 4.682], [0.002, -0.0, 4.682], [1.553, 2.689, 4.682], [1.553, 0.896, 5.275], [-1.553, 0.896, 5.268], [0.001, 3.586, 5.273], [3.107, 3.586, 7.165], [0.0, 3.587, 7.175], [1.553, 0.897, 7.178], [-1.552, 2.685, 7.761], [1.557, 2.693, 7.762], [4.655, 2.691, 7.763], [-1.55, 2.684, 9.662], [1.558, 2.693, 9.663], [-0.003, 5.379, 9.666], [-3.106, 3.584, 10.207], [0.002, 3.586, 10.222], [3.108, 3.586, 10.254], [-1.557, 0.919, 12.457], [1.578, 0.944, 12.524], [-0.022, 3.56, 12.551], [-2.661, 1.488, 14.938], [-0.318, 0.231, 14.948], [2.047, 1.502, 16.448], [0.438, 4.037, 17.24], [-1.063, 1.523, 17.96], [-3.262, 3.214, 19.348], [-0.759, 4.183, 19.776], [1.744, 3.224, 20.243]]}, "structure_relaxed_in_r2scan": {"lattice_angstrom": [[4.659, 2.69, 0.0], [-4.659, 2.69, 0.0], [-2.288, 0.583, 37.488]], "species": ["Pb", "Au", "Pb", "Au", "Au", "Au", "Al", "Al", "Al", "N", "N", "N", "Al", "Al", "Al", "N", "N", "N", "Al", "Al", "Al", "N", "N", "N", "Al", "Al", "Al", "N", "N", "N", "Al", "Al", "Al", "N", "N", "N", "Al", "Al", "Al", "N", "N", "N", "Al", "Al", "Al", "N", "N", "N", "Al", "Al", "Al", "N", "N", "N", "Al", "Al", "Al", "N", "N", "N", "Au", "Pb", "Pb", "Au", "Au", "Pb", "Au", "Pb", "Au", "Au", "Au"], "cartesian_positions_angstrom": [[1.627, 0.914, -15.876], [0.155, 3.475, -15.327], [3.203, 3.636, -14.429], [0.769, 5.03, -12.654], [0.925, 2.346, -12.692], [-1.479, 3.548, -12.671], [1.522, 2.672, -10.261], [-1.561, 2.718, -10.264], [-4.636, 2.67, -10.255], [-1.556, 0.895, -9.746], [-0.006, 3.582, -9.625], [-3.109, 3.584, -9.625], [3.104, 3.585, -7.784], [-0.004, 3.584, -7.733], [1.551, 0.895, -7.733], [-1.556, 2.677, -7.173], [4.647, 2.693, -7.175], [1.56, 2.694, -7.175], [-1.555, 2.683, -5.265], [-0.006, 0.002, -5.266], [1.556, 2.692, -5.266], [1.552, 0.896, -4.692], [-1.554, 0.896, -4.682], [-0.002, 3.585, -4.692], [1.553, 0.897, -2.781], [-1.553, 0.897, -2.781], [0.0, 3.586, -2.781], [-1.553, 2.69, -2.193], [0.0, 0.0, -2.193], [1.553, 2.69, -2.193], [-1.553, 2.69, -0.294], [0.0, 0.0, -0.294], [1.553, 2.69, -0.294], [1.553, 0.897, 0.294], [-1.553, 0.897, 0.294], [0.0, 3.586, 0.294], [1.553, 0.897, 2.193], [-1.553, 0.897, 2.193], [0.0, 3.586, 2.193], [-1.553, 2.69, 2.781], [0.0, 0.0, 2.781], [1.553, 2.69, 2.781], [-1.549, 2.691, 4.685], [0.005, 0.0, 4.685], [1.557, 2.69, 4.685], [1.558, 0.897, 5.269], [-1.548, 0.897, 5.263], [0.005, 3.587, 5.267], [3.116, 3.587, 7.165], [0.01, 3.588, 7.173], [1.562, 0.897, 7.177], [-1.541, 2.687, 7.75], [1.566, 2.694, 7.751], [4.665, 2.692, 7.752], [-1.535, 2.688, 9.658], [1.572, 2.697, 9.659], [0.012, 5.382, 9.664], [-3.09, 3.587, 10.19], [0.017, 3.589, 10.208], [3.124, 3.589, 10.225], [-1.529, 0.91, 12.425], [1.606, 0.958, 12.524], [-0.008, 3.532, 12.549], [-2.61, 1.55, 14.884], [-0.317, 0.201, 14.904], [2.007, 1.57, 16.428], [0.494, 4.085, 17.168], [-1.038, 1.6, 17.976], [-3.415, 3.172, 19.492], [-0.899, 4.145, 19.568], [1.609, 3.185, 20.167]]}}], "run_times": ["structure search with the learned potential PET-MAD (71 atoms): 352 s on 16 vCPUs (AMD EPYC).", "r²SCAN relaxation in our DFT code (71 atoms): 267 s on 16 vCPUs (Intel Xeon).", "r²SCAN single point in our DFT code (71 atoms): 206 s on 16 vCPUs (Intel Xeon)."]}